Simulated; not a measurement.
{"material": "amorphous As₁₅Ge₁₀Se₇₅", "family": "selector and phase-change alloys", "design": {"base": "Se", "second": "Ge", "second_percent": 10, "third": "As", "third_percent": 15, "fourth": null, "fourth_percent": 0}, "nominal_atomic_percent": {"As": 15.0, "Ge": 10.0, "Se": 75.0}, "method": "One cell of this glass, which learned potentials quenched from the melt and DFT then relaxed. One cell's values scatter about the glass's. The melts were cooled under a load, which was chosen to bring six trial glasses near their measured densities. So fast a quench leaves more disorder than a real glass has, and the composition may really crystallise or unmix. VASP then calculated the cells in r²SCAN+rVV10 at one k-point, without spin. A cell counts as relaxed if no force is over 0.15 eV/Å. A learned potential proposes how the ions follow a strain or a field, and directions in which it slides are pinned. That can leave one cell's modulus a fifth too high. The moduli are Voigt's averages, an upper bound. Neighbours are counted within 0.4 Å of the sum of their covalent radii but not across four-membered rings, and their means are over the atoms. The mean bond length averages each kind of bond's median. The formation energy is from the elements' crystals and molecules, whose runs had their own cutoff and k-meshes, with no correction. The electrons' responses are plain r²SCAN's. The spectrum is of independent electrons on a finer mesh, with the empty bands raised by HSE06's shift. Tauc's line is fitted where α is 100,000 to 400,000 per cm. The index is at 1550 nm, from that spectrum alone. The index leaves out the defects' absorption, below the Tauc gap or under 0.25 eV in r²SCAN. A nearly gapless cell's index can be a fifth from the others'.", "check_against_measurements": {"summary": "Against measurements on chalcogenide films and glasses, this method's mean error, and its root-mean-square error in a change, were: density 3% low and 4% (32 cases, and 1 with no value); Young's modulus 14% low and 20% (32 cases); index 7% high and 11% (18 cases); dielectric constant κ 4% high and 24% (8 cases, and 2 with no value); Tauc gap 22% low and 29% (27 cases). Over amorphous materials of all sorts, they were 1% high and 2% for 50 bond lengths, and 1% high and 13% for 53 coordination numbers. Between like materials the Tauc gap did no better than predicting no change. There were too few cases to judge dielectric constant κ. No formation energy or thermal conductivity was compared.", "properties": {"density": {"bar": "met", "least_change_taken_as_resolved": "10%"}, "Young's modulus": {"bar": "missed, with an error in a change of 20%, against a bar of 13% and 44% for predicting no change", "least_change_taken_as_resolved": "22%"}, "refractive index": {"bar": "missed, with an error in a change of 11%, against a bar of 3.5% and 22% for predicting no change", "least_change_taken_as_resolved": "13%"}, "mean bond length": {"bar": "missed, with an error in a change of 2.7% among films, against a bar of 2% and 22% for predicting no change", "least_change_taken_as_resolved": "4%"}, "mean coordination number": {"bar": "missed, with an error in a change of 13% (15% among films), against a bar of 10% and 69% for predicting no change", "least_change_taken_as_resolved": "17%"}}, "failed": {"Tauc gap, between like materials": "an error in a change of 29%, against a bar of 9% and 24% for predicting no change"}}, "atoms_in_the_cell": {"As": 14, "Ge": 10, "Se": 73}, "density_g_per_cm3": 4.361, "youngs_modulus_gpa": 15.737, "mean_coordination": 2.351, "mean_bond_length_angstrom": 2.391, "formation_energy_ev_per_atom": -0.052, "static_dielectric_constant": 10.549, "refractive_index": 2.69, "tauc_gap_ev": 1.576, "bulk_modulus_gpa": 11.93, "shear_modulus_gpa": 6.146, "electronic_dielectric_constant": 7.121, "hse06_gap_between_levels_at_gamma_ev": 1.077, "failures": [], "structure_from_the_learned_potential": {"cubic_cell_side_angstrom": 14.24, "positions_angstrom": {"As": [[2.162, 3.701, 4.321], [9.039, 2.363, 4.36], [2.393, 11.689, 3.878], [4.457, 11.139, 0.109], [4.18, 8.202, 2.2], [13.073, 3.578, 13.256], [12.93, 12.06, 7.793], [10.429, 6.88, 13.614], [1.384, 1.053, 13.179], [10.498, 4.484, 10.974], [5.258, 10.607, 5.897], [6.171, 5.426, 3.182], [7.441, 4.935, 14.015], [6.272, 4.078, 10.517]], "Ge": [[10.631, 12.335, 12.342], [13.655, 8.309, 6.631], [9.81, 3.664, 7.475], [7.219, 2.05, 7.843], [1.059, 9.614, 0.508], [11.299, 8.456, 4.012], [0.761, 5.139, 7.742], [7.839, 13.037, 13.274], [14.078, 8.158, 9.564], [7.898, 8.495, 4.522]], "Se": [[10.232, 10.109, 2.652], [6.055, 12.176, 11.947], [3.739, 8.046, 10.663], [10.761, 12.354, 8.79], [3.129, 5.803, 5.038], [11.733, 6.402, 2.907], [11.981, 2.563, 11.379], [12.614, 6.889, 0.813], [7.543, 4.258, 6.986], [9.522, 13.94, 1.802], [3.238, 9.713, 5.022], [6.966, 12.744, 9.781], [4.559, 1.609, 14.145], [4.365, 13.082, 3.634], [13.795, 9.391, 11.548], [0.451, 0.543, 10.091], [1.183, 8.216, 12.817], [4.133, 10.964, 8.025], [9.816, 7.664, 5.683], [12.305, 14.215, 6.931], [5.498, 2.026, 9.439], [1.319, 8.967, 7.875], [9.355, 0.048, 11.957], [1.663, 1.679, 8.429], [4.064, 6.297, 12.262], [7.035, 3.606, 1.914], [13.287, 1.732, 0.691], [12.596, 13.789, 4.648], [9.286, 11.241, 13.959], [13.461, 3.272, 2.471], [0.38, 12.517, 9.502], [12.885, 12.94, 12.91], [3.908, 4.422, 10.906], [1.727, 8.264, 2.312], [11.89, 6.282, 11.781], [7.407, 8.644, 11.731], [9.37, 1.75, 8.813], [11.071, 5.185, 8.718], [3.13, 5.238, 7.318], [5.301, 11.091, 2.299], [12.058, 8.512, 8.378], [13.158, 9.71, 4.836], [5.29, 7.47, 9.061], [7.058, 3.003, 12.566], [3.53, 0.797, 5.238], [2.097, 11.73, 0.287], [3.586, 0.781, 12.149], [0.654, 0.233, 4.581], [12.947, 10.052, 0.906], [8.268, 6.464, 11.714], [1.13, 3.362, 12.515], [4.198, 2.525, 3.777], [10.987, 3.317, 5.447], [7.475, 7.395, 2.434], [13.752, 6.045, 5.939], [4.296, 5.788, 1.69], [1.238, 4.493, 2.236], [0.34, 5.856, 9.973], [4.904, 13.029, 8.782], [8.968, 0.179, 5.373], [4.604, 8.75, 14.133], [2.52, 1.153, 1.061], [10.256, 1.818, 2.327], [14.206, 2.916, 7.401], [7.122, 8.956, 9.472], [8.468, 10.756, 4.061], [9.829, 4.701, 0.165], [6.188, 8.34, 6.154], [1.536, 12.721, 5.882], [12.966, 12.428, 0.942], [7.273, 14.238, 0.997], [10.572, 10.798, 10.531], [6.784, 0.408, 6.154]]}}, "structure_relaxed_by_dft": {"cubic_cell_side_angstrom": 14.212, "positions_angstrom": {"As": [[1.536, 3.923, 4.262], [9.019, 2.49, 4.295], [2.355, 11.782, 3.928], [4.418, 11.078, 14.197], [4.202, 8.074, 2.228], [13.091, 3.549, 13.188], [12.857, 12.005, 7.623], [10.308, 6.857, 13.66], [1.511, 1.111, 13.216], [10.491, 4.515, 10.956], [5.246, 10.487, 5.953], [6.099, 5.217, 3.235], [7.356, 4.791, 13.988], [6.336, 4.084, 10.513]], "Ge": [[10.745, 12.325, 12.247], [13.711, 8.202, 6.596], [9.786, 3.764, 7.436], [7.069, 2.296, 7.672], [0.996, 9.493, 0.581], [11.17, 8.294, 4.121], [0.607, 4.931, 7.793], [7.993, 13.099, 13.209], [0.106, 8.081, 9.526], [7.801, 8.281, 4.635]], "Se": [[10.068, 9.91, 2.731], [6.228, 12.232, 11.844], [3.713, 8.079, 10.821], [10.718, 12.363, 8.672], [2.96, 5.853, 4.95], [11.531, 6.228, 3.023], [12.097, 2.661, 11.202], [12.44, 6.822, 0.954], [7.557, 4.532, 6.951], [9.676, 13.944, 1.813], [3.221, 9.762, 4.901], [7.171, 12.669, 9.678], [4.656, 1.643, 14.092], [4.442, 12.886, 3.311], [0.002, 9.442, 11.441], [0.253, 0.281, 10.223], [1.101, 7.981, 12.965], [4.207, 10.964, 8.071], [9.739, 7.6, 5.892], [12.278, 14.188, 6.74], [5.447, 2.095, 9.373], [1.541, 8.7, 7.702], [9.545, 0.135, 11.921], [1.549, 1.542, 8.707], [4.077, 6.228, 12.376], [6.867, 3.392, 1.913], [13.257, 1.642, 0.577], [12.809, 13.791, 4.494], [9.405, 11.265, 13.894], [13.183, 3.204, 2.362], [0.374, 12.341, 9.311], [13.034, 12.754, 12.829], [3.984, 4.414, 10.966], [1.739, 8.134, 2.338], [11.829, 6.327, 11.831], [7.369, 8.614, 11.594], [9.189, 1.8, 8.633], [11.074, 5.244, 8.713], [3.154, 5.039, 7.103], [5.429, 11.118, 2.191], [12.26, 8.583, 8.432], [13.167, 9.479, 4.724], [5.011, 7.465, 9.055], [7.094, 2.877, 12.496], [3.627, 2.55, 6.406], [2.067, 11.591, 0.293], [3.669, 0.69, 12.145], [0.758, 0.482, 4.371], [12.883, 9.986, 0.969], [8.158, 6.39, 11.769], [1.198, 3.427, 12.526], [3.654, 2.68, 4.112], [11.016, 3.262, 5.465], [7.521, 7.125, 2.555], [13.621, 5.877, 5.988], [4.252, 5.703, 1.716], [0.923, 4.566, 2.087], [0.476, 5.757, 10.01], [5.189, 13.042, 8.559], [8.628, 0.278, 5.153], [4.771, 8.716, 14.165], [2.641, 1.15, 1.141], [10.264, 1.922, 2.256], [14.087, 2.699, 7.512], [7.109, 8.718, 9.331], [8.319, 10.558, 4.171], [9.759, 4.631, 0.168], [5.966, 8.13, 6.135], [1.982, 13.267, 5.796], [12.962, 12.359, 0.921], [7.421, 0.053, 0.986], [10.498, 10.824, 10.421], [6.472, 0.925, 5.796]]}}, "run_times": ["melt and quench on a learned NEP in LAMMPS, and an anneal on PET-MAD-S 1.6, 6 runs (97 to 103 atoms): 620 to 705 s each on 4 vCPUs (Intel Xeon).", "r²SCAN+rVV10 relaxation in VASP, 6 runs (97 to 103 atoms): 350 to 1,711 s each on 16 vCPUs (AMD EPYC, Intel Xeon).", "r²SCAN response to a field in VASP, 4 runs (97 to 103 atoms): 839 to 1,569 s each on 16 vCPUs (AMD EPYC, Intel Xeon).", "r²SCAN+rVV10 force constants in VASP, 4 runs (97 to 103 atoms): 381 to 1,048 s each on 16 vCPUs (AMD EPYC, Intel Xeon).", "r²SCAN+rVV10 elastic constants in VASP, 6 runs (97 to 103 atoms): 562 to 1,424 s each on 16 vCPUs (AMD EPYC, Intel Xeon).", "HSE06 levels in VASP, 4 runs (97 to 103 atoms): 119 to 260 s each on 16 vCPUs (AMD EPYC).", "r²SCAN optical spectrum in VASP, 4 runs (97 to 103 atoms): 343 to 481 s each on 16 vCPUs (AMD EPYC)."]}